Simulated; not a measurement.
{"formula": "CaGa2As2", "space_group": "R-3m", "property": "self-trapping of a carrier as a small polaron", "of": {"carrier": "electron"}, "method": {"name": "r²SCAN supercell at one k-point, searched from several distortions in PBEsol, with the carrier's self-interaction avoided by taking its energy from an orbital of the distorted, neutral cell and its forces from a run with a twentieth of it", "program": "VASP 6.6.1, with our DFT code for the permittivities", "known_error": "In 34 cases in oxides and halides, of which only three were free holes, it agreed with measurement on whether a carrier traps itself."}, "notes": ["A starting distortion around a single atom was calculated for Ca and Ga, and for no other element."], "caution": "Some of these results are doubtful; see the notes after them.", "values": {"trapping_energy_eV": 0.0}, "structure": {"cell": {"a": 3.987, "c": 24.966}, "sites": [["Ca", "3a", 0, 0, 0], ["Ga", "6c", 0, 0, 0.4513], ["As", "6c", 0, 0, 0.2564]], "relaxed_in": "r²SCAN", "starting_structure": "a calculated one from the Materials Project"}, "ground_state": {"method": "r²SCAN", "program": "our DFT code", "energy_above_hull_meV_per_atom": 0, "magnetic_order": "none"}, "notes_on_the_results": {"notes": ["The supercell has 50 atoms, and its images lie 10.3 Å apart. In that cell, at one mean-value k-point, away from Γ, VASP relaxed three starting distortions with PBEsol, in which none bound the electron, and then the likeliest of them with r²SCAN. In r²SCAN, at that k-point, the undistorted cell's lowest empty orbital is 38% on Ga, 38% on Ca and 24% on As, counting only what lies within spheres about the atoms, which would miss much of it if it is s-like.", "No self-trapped electron was found. From the likeliest starting structure it spread too far to count as localised in both functionals, even when the forces that it exerts on the atoms were artificially increased. So the trapping energy is given as 0. A large polaron, wider than the cell, isn't ruled out.", "Another form of this crystal is 2 meV per atom lower, so this one may be unstable to a distortion that this supercell can't hold.", "The remaining notes are on the crystal's structure and ground state.", "In r²SCAN, a gap as narrow as this crystal's is often half the real one, or less."]}, "run_times": {"this_property": ["Our DFT code, r²SCAN single point (5 atoms, 100 k-points): 5 s on 4 vCPUs (Intel Xeon 6975P-C).", "Our DFT code, r²SCAN DFPT permittivity and Born charges with their ground state (5 atoms, 100 k-points): 3.2 min on 4 vCPUs (Intel Xeon 6975P-C).", "Our DFT code, r²SCAN DFPT Γ-point phonons with their ground state (5 atoms, 100 k-points): 12 min on 4 vCPUs (AMD EPYC 7R32)."]}}